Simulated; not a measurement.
{"formula": "CsAuI3", "space_group": "I4/mmm", "property": "an insulator's band gap by Slater's half-occupation idea, a semilocal stand-in for GW", "method": {"name": "the DFT-1/2 method, starting from the crystal as relaxed in r²SCAN+rVV10", "program": "VASP 6.6.1; Quantum ESPRESSO 7.5 for the free atoms' tabulated potentials", "run_in": "PBEsol-1/2", "in_general": "Ferreira, Marques and Teles's method (2008) adds to PBEsol the change in an atom's potential on losing half an electron, cut off to give the widest gap. It is self-consistent, without spin–orbit coupling. Against Tran and Blaha's measured gaps (2017), ours average 0.3 eV too wide for 32 semiconductors (at worst 1.0), and too narrow for five wide-gap oxides (0.5), seven wide-gap halides (1.0), and copper(I) oxide and halides (0.9). Quantum ESPRESSO's atomic code gives that change in the potential, and VASP the levels. Our own scripts trim the change, add it to the PAW data, choose the shells and radii, and find the band edges.", "caveats": ["Its base functional and its rule for d shells were kept here partly because the alternatives overshot measured gaps further, and this crystal may have been among those compared."]}, "caution": "Some of these results are doubtful; see the notes after them.", "values": {"band_gap_in_PBEsol-1/2_in_eV": 0.52, "excess_of_the_least_direct_gap_over_the_band_gap_in_PBEsol-1/2_in_eV": 0.09}, "structure": {"cell": {"a": 8.216, "c": 11.992}, "sites": [["Cs", "4d", 0, 0.5, 0.25], ["Au", "2a", 0, 0, 0], ["Au", "2b", 0, 0, 0.5], ["I", "4e", 0, 0, 0.2183], ["I", "8h", 0.2689, 0.2689, 0]], "relaxed_in": "r²SCAN+rVV10", "starting_structure": "a measured one from the Crystallography Open Database"}, "notes_on_the_results": {"notes": ["Band gap in PBEsol-1/2, by VASP, on the structure that r²SCAN+rVV10 gave: 0.52 eV, indirect, from Γ to a point near k = (0.49, 0, 0). The least direct gap is 0.61 eV, at the zone-boundary point k = (0.5, 0, 0.5). Here k is in the reciprocal axes of the conventional cell.", "In plain PBEsol, the valence top's projection on the atoms' orbitals is 48% I p and 35% Au d. Half an electron was taken from each of I 5p and Au 5d.", "The radii were scanned on a coarser k-mesh, where plain PBEsol gives a gap of 0.45 eV. With I 5p's potential cut off at 1.08, 1.26 and 1.48 Å, the gap is 0.49, 0.52 and 0.47 eV, against 0.48 without it, so 1.23 Å was taken, at the peak of a curve through those. With Au 5d's potential cut off at 1.24, 1.45 and 1.70 Å, the gap is 0.41, 0.53 and 0.51 eV, against 0.37 without it, so 1.53 Å was taken, at the peak of a curve through those.", "With the correction, the projection is 97% I p at the valence top, and 73% I p and 22% Au d at the conduction bottom. Both edges have much I p in them. The correction lowers all of a shell's orbitals alike, so the method is unreliable for such a gap.", "Band gap in r²SCAN+rVV10 itself, by our DFT code in the ground state: 0.54 eV, indirect, from a point near k = (0.41, 0, 0.03) to a point near k = (0.49, 0, 0.01)."], "on_the_method": {"caveats": ["With the correction, the projection is 97% I p at the valence top, and 73% I p and 22% Au d at the conduction bottom. Both edges have much I p in them. The correction lowers all of a shell's orbitals alike, so the method is unreliable for such a gap."]}}, "run_times": {"this_calculation": ["VASP, PBEsol-1/2 ground state and band-edge search, with the coarser runs that choose the correction (10 atoms, 75 k-points): 6.8 min on 16 vCPUs (AMD EPYC)."]}}